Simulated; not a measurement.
{"formula": "Ni2VGa", "space_group": "Fm-3m", "property": "relaxed structure and ground state", "method": {"name": "r²SCAN", "program": "dft", "in_general": "The crystal is relaxed with density functional theory in a plane-wave PAW code, using r²SCAN, a meta-GGA functional, with spin. DFT starts from a learned potential's guess (PET-MAD or PET-OMat) where that lies near the starting structure, and from the starting structure too where the guess goes far. A few collinear magnetic orders are tried wherever a moment survives, and the relaxation keeps the starting symmetry unless such an order lowers it. All this is at 0 K, for perfectly ordered crystals, without zero-point energy, spin–orbit coupling, a Hubbard U or long-range dispersion forces."}, "notes": ["This is the lowest state found from seven collinear starts."], "values": {"volume_Å3_per_atom": 11.83, "density_g_per_cm3": 8.36, "formation_energy_eV_per_atom": -0.304, "cohesive_energy_eV_per_atom": 4.51, "band_gap_eV": 0.0, "magnetic_order": "none"}, "structure": {"cell": {"a": 5.741}, "sites": [["Ni", "8c", 0.25, 0.25, 0.25], ["V", "4a", 0, 0, 0], ["Ga", "4b", 0.5, 0.5, 0.5]], "relaxed_in": "r²SCAN", "starting_structure": "a measured one from the Crystallography Open Database", "before_relaxation": {"space_group": "Fm-3m", "cell": {"a": 5.806}, "sites": [["Ni", "8c", 0.25, 0.25, 0.25], ["V", "4a", 0, 0, 0], ["Ga", "4b", 0.5, 0.5, 0.5]]}}, "measured": ["Measured at an unlisted temperature: a = 5.806 Å (Dopovidi Akademii Nauk Ukrains'koi RSR, page 1329, 1962; COD 1522462). The relaxed volume is 3.3% smaller."], "notes_on_the_results": {"notes": ["Relaxed Ni₂VGa: space group Fm-3m, 4 atoms in the primitive cell, 11.83 Å³ per atom, 8.36 g/cm³", "Neighbours: Ni has 4 V at 2.49 Å, 4 Ga at 2.49 Å and 6 Ni at 2.87 Å. V has 8 Ni at 2.49 Å and 6 Ga at 2.87 Å. Ga has 8 Ni at 2.49 Å and 6 V at 2.87 Å.", "Formation energy: −0.304 eV per atom, from ferromagnetic fcc Ni (space group Fm-3m), bcc V (space group Im-3m) and α-Ga (space group Cmce).", "Magnetism: no moments.", "Band gap (r²SCAN): none, so it is a metal. The density of states at the Fermi level, averaged over about 0.1 eV, is 0.71 per eV per atom."]}, "run_times": {"this_calculation": ["r²SCAN single point, 13 runs: from 6 s (4 atoms, 9×9×9 k-mesh, light settings) to 27 s (8 atoms, 432 k-points, spin-polarised, light settings) on 4 vCPUs (Intel Xeon), summing to 2.9 min.", "r²SCAN relaxation, 2 runs (4 atoms, 4 steps): 10 s (9×9×9 k-mesh) and 15 s (16×16×16 k-mesh) on 4 vCPUs (Intel Xeon).", "r²SCAN relaxation, 4 runs (4 atoms, 16×16×16 k-mesh, spin-polarised): from 6 s (4 steps) to 12 s (5 steps) on 16 vCPUs, summing to 34 s.", "r²SCAN single point with band energies (4 atoms, 1,024 k-points, bands at 145 k-points): 10 s on 4 vCPUs (Intel Xeon).", "Together these used 23 vCPU-minutes."]}}